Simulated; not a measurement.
{"formula": "K2PuHfTe4", "space_group": "P2/m", "property": "magnetic ground state among collinear orders", "method": {"name": "r²SCAN+rVV10", "program": "dft", "known_error": "On compounds of Ce, Yb and the actinides in our tests, it told rightly whether a magnet has a net moment or is an antiferromagnet in 29 of 41, and gave moments to 30 of 43 that have no magnetic order."}, "notes": ["The moments are spins alone, and a site's is that within a sphere whose radius is about 0.4 of its atom's shortest bond.", "A label such as Te1 counts that element's sites, in the structure's order.", "The values with spin–orbit coupling rest on a further run, with no atom moved and the spins started along c. All the others leave it out. A small change in an actinide's spin doesn't show that the coupling matters little.", "The polarisation is averaged over about 0.1 eV.", "A partly filled 5f shell has several states in r²SCAN, and a calculation can end in one that is up to 0.1 eV per atom above the lowest, with another gap and another ranking of the magnetic orders. In our tests, r²SCAN's volumes for metals with moments on plutonium ran from 6% too small to 10% too large.", "The moments on plutonium are the spins alone, without the orbital moment, which opposes the spin and is usually as large or larger. The real moments on plutonium, and their order, may be quite different, and in many such metals they vanish. With five 5f electrons plutonium's real moment is about 1 μB at most, and with six it is zero, so a larger spin here doesn't mean a larger real moment.", "r²SCAN+rVV10 can give a metal moments that are too large, or that the real one lacks, and can choose the wrong order."], "caution": "Some of these results are doubtful; see the notes after them.", "structure": {"cell": {"a": 7.604, "b": 4.337, "c": 8.525, "beta": 106.76}, "sites": [["K", "1a", 0, 0, 0], ["K", "1e", 0.5, 0.5, 0], ["Pu", "1f", 0, 0.5, 0.5], ["Hf", "1g", 0.5, 0, 0.5], ["Te", "2m", 0.2585, 0, 0.7138], ["Te", "2n", 0.2839, 0.5, 0.2959]], "relaxed_in": "r²SCAN+rVV10", "starting_structure": "a calculated one from the Alexandria database"}, "values": {"magnetic_order": "ferromagnetic", "kind_of_order_is_decided_in_this_method": true, "net_moment_μB_per_formula_unit": 5.99, "magnetisation_T": 0.26, "site_moments_μB": {"Pu": 5.19, "Hf": 0.31, "Te1": -0.05}, "spin_polarisation_at_fermi_level_percent": 92, "with_spin_orbit": {"sizes_of_spin_moments_μB": {"Pu": 4.96, "Hf": 0.33}, "net_spin_moment_μB_per_formula_unit": 5.81}, "without_it_on_the_same_k_points": {"sizes_of_spin_moments_μB": {"Pu": 5.19, "Hf": 0.31}, "net_spin_moment_μB_per_formula_unit": 5.98}, "list_of_orders": [{"order": "parallel spins", "energy_meV_per_magnetic_atom": 0}, {"order": "spins opposed in none of the Pu–Pu pairs at 4.37 Å, none at 7.61 Å and all at 8.49 Å", "energy_meV_per_magnetic_atom": 13.0}, {"order": "spins opposed in all of the Pu–Pu pairs at 4.37 Å, all at 7.61 Å and none at 8.49 Å", "energy_meV_per_magnetic_atom": 17.1}, {"order": "spins opposed in all of the Pu–Pu pairs at 4.37 Å, all at 7.61 Å and all at 8.49 Å", "energy_meV_per_magnetic_atom": 17.4}]}, "ground_state": {"method": "r²SCAN+rVV10", "program": "dft", "energy_above_hull_meV_per_atom": 25}, "notes_on_the_results": {"notes": ["By their coarse meshes of k-points, the list's energies can be several meV off.", "This is the lowest state found from ten collinear starts. The list's distances and energies, per Pu, are from rougher runs with fewer k-points, on the structure relaxed from parallel spins. With the two compared states relaxed and with the full k-points, the best other state lies 9.1 meV per Pu higher. The list leaves out further states, from +23 up.", "The minority spin has a gap of 1.30 eV, with the Fermi level within 0.05 eV of its upper edge. DFT can miss strong correlation in the 5f bands of plutonium, so the real states at the Fermi level may be quite different."]}}